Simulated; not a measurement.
{"formula": "CeCoIn5", "space_group": "P4/mmm", "property": "Raman spectrum", "method": {"name": "harmonic modes at Γ, from force constants by displacements in r²SCAN", "program": "The DFT code, with our own scripts for the modes and their symmetries", "known_error": "In our tests on 8 metals, half of 23 measured Raman lines were met within 2.1%, but three were 13 to 15% off."}, "notes": ["The lines' areas aren't calculated.", "Scattering by magnons is left out.", "The k-points can move a metal's low modes far: in our tests a denser mesh raised one by half in one metal, and made a large imaginary one real in another.", "The remaining notes are on the crystal's structure and ground state.", "r²SCAN leaves the 4f electron of trivalent Ce at the Fermi level, which can make an insulator a metal. A partly filled 4f shell has several states in r²SCAN, and a calculation can end in one that is up to 0.1 eV per atom above the lowest.", "r²SCAN can give a metal moments that are too large, or that the real one lacks, and can choose the wrong order."], "caution": "Some of these results are doubtful; see the notes after them.", "structure": {"cell": {"a": 4.635, "c": 7.492}, "sites": [["Ce", "1a", 0, 0, 0], ["Co", "1b", 0, 0, 0.5], ["In", "1c", 0.5, 0.5, 0], ["In", "4i", 0, 0.5, 0.3089]], "relaxed_in": "r²SCAN", "starting_structure": "a measured one from the Crystallography Open Database"}, "values": {"lines_allowed_by_symmetry": 4, "strongest_line_cm-1": null, "strongest_line_percent_of_area": null, "strongest_line_efficiency_1e-9_per_cm_per_sr": null, "total_efficiency_1e-9_per_cm_per_sr": null, "lines": [{"frequency_cm-1": 66, "symmetry": "Eg", "kinetic_energy_and_motion": "In 100%"}, {"frequency_cm-1": 120, "symmetry": "Eg", "kinetic_energy_and_motion": "In 100%"}, {"frequency_cm-1": 155, "symmetry": "B1g", "kinetic_energy_and_motion": "In 100%"}, {"frequency_cm-1": 165, "symmetry": "A1g", "kinetic_energy_and_motion": "In 100%"}], "optical_modes_by_where_symmetry_allows_them": {"Raman": "A1g + B1g + 2Eg", "infrared": "3A2u + 4Eu", "neither Raman nor infrared": "B2u"}}, "ground_state": {"method": "r²SCAN", "program": "dft", "energy_above_hull_meV_per_atom": 0, "magnetic_order": "antiferromagnetic"}, "notes_on_the_results": {"notes": ["In r²SCAN the crystal has no gap, so any laser would be in resonance.", "Its harmonic spectrum, by frozen waves, isn't settled, since shifts of the atoms by about 0.003 Å changed the energy or the moments by more than harmonic forces allow. So its stability isn't known, and the same may have spoilt the numbers here."]}, "run_times": {"this_property": ["r²SCAN finite-difference Γ-point phonons with their ground state (14 atoms, 288 k-points, spin-polarised): 31 min on 16 vCPUs (Intel Xeon)."]}}